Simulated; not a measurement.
{"formula": "SrBiO3", "space_group": "R3", "property": "large polarons", "method": {"name": "r²SCAN, by Fröhlich's model and Feynman's solution of it, from the band masses, the Born charges and the vibrations at Γ", "program": "dft", "known_error": "In our tests on six simple semiconductors and halides, the electrons' coupling lay within 20% of the value that follows from measurements in five (listed by Devreese, arXiv:cond-mat/0004497) and was half of it in CuCl (whose measured phonon we took from memory), and holes, edges of d or f bands and compounds of Pb, Bi or Po weren't tested."}, "notes": ["Spin–orbit coupling is left out. Where an edge is made of the levels of Bi, other than s levels, it can change that carrier's mass severalfold, and the other values change with the mass.", "Masses are in electron masses, at the polar phonons' energy from each band edge, and α is the Fröhlich coupling. The model leaves out short-range forces, which can trap a carrier whatever its α.", "Here k is in the reciprocal vectors of the cell that is given.", "The remaining notes are on the crystal's structure and ground state.", "The gap in r²SCAN is typically 20 to 30% too narrow, by our tests."], "values": {"electron_frohlich_coupling": 4.52, "electron_polaron_binding_meV": 248, "electron_polaron_mass_m_e": 9.6, "hole_frohlich_coupling": 10.2, "hole_polaron_binding_meV": null, "hole_polaron_mass_m_e": null, "mean_longitudinal_polar_phonon_meV": 51}, "structure": {"cell": {"a": 6.001, "c": 15.801}, "sites": [["Sr", "3a", 0, 0, 0], ["Sr", "3a", 0, 0, 0.2686], ["Bi", "3a", 0, 0, 0.4842], ["Bi", "3a", 0, 0, 0.7834], ["O", "9b", 0.0628, 0.388, 0.066], ["O", "9b", 0.068, 0.7305, 0.55]], "relaxed_in": "r²SCAN", "starting_structure": "a calculated one from the Alexandria database"}, "ground_state": {"method": "r²SCAN", "program": "dft", "energy_above_hull_meV_per_atom": 39, "magnetic_order": "none"}, "notes_on_the_results": {"notes": ["ε∞ is 4.58 and ε₀ is 22.1, and 1/ε∞ − 1/ε₀, as a mean over directions, is 0.172. The longitudinal polar modes that screen most lie between 25 and 70 meV.", "Electrons, at the zone-boundary point k = (0, 0.5, 1): the conductivity mass is 3.0, and α uses ⟨√m⟩² = 2.5. Summed over the polar modes, α is 4.52, and with a mean phonon of 51 meV the length √(ħ/2mω) is 5.4 Å. The polaron is bound by 248 meV, and its mass is 9.6. So heavy a carrier, with so short a length, may really be a small polaron, which this model doesn't describe. Another valley at Γ, 0.06 eV further from the gap, is left out.", "Holes, at a point near k = (0.33, 0.12, 0.69): the conductivity mass is 14, and α uses ⟨√m⟩² = 13. Summed over the polar modes, α is 10.21, and with a mean phonon of 51 meV the length √(ħ/2mω) is 2.4 Å. The polaron is bound by 713 meV, and its mass is 2600. With the band's anisotropy, the coupling adds to the polaron's mass, to first order, as α = 13.59 would in a round band. By direction and band, the masses run from about 3.2 to 33 or more, so one mass stands for them only roughly. The polaron's binding and mass count as no value, since so strongly coupled a carrier may well trap itself and hop, which a large polaron's model doesn't describe. Many carriers would lie further from the edge than the band was followed, so the conductivity mass and the polaron's mass are rough.", "Each band within 0.12 eV of an edge is calculated out to 0.4 Å⁻¹ from it, and interpolated smoothly between the calculated directions. The conductivity mass is from the carriers' mean squared speed in those bands, by Boltzmann's weights. Their kT is set to two fifths of the phonons' energy, so that a parabolic band's current would be carried at that energy.", "For the coupling and the range of masses, a band is taken as a parabola in each direction, which understates α and the polaron's mass where it flattens further out. Where it doesn't reach the phonons' energy, the parabola is fitted where it comes nearest to that, and is rough. In the coupling, a split-off band counts by its Boltzmann factor at 300 K, or is left out if it's over 0.04 eV away and flat in some direction. A polaron's mass is the conductivity mass times the factor that Feynman's whole solution gives for the ellipsoid that best fits its band.", "The remaining notes are on the crystal's structure and ground state.", "The crystal lies 39 meV per atom above another structure of this formula, a measured one (COD 1008815) in space group P2_1/c."]}, "run_times": {"this_property": ["r²SCAN DFPT Γ-point phonons, permittivity and Born charges with their ground state (10 atoms, 98 k-points, further k-points of its own for the field's response): 24 s on 16 vCPUs (AMD EPYC).", "r²SCAN single point with band energies, 2 runs (10 atoms, 4×4×4 k-mesh): 15 s (bands at 189 k-points) and 15 s (bands at 393 k-points) on 16 vCPUs (AMD EPYC).", "r²SCAN single point with band energies, 4 runs (10 atoms, 4×4×4 k-mesh): from 6 s (bands at 1 k-point) to 10 s (bands at 3 k-points) on 4 vCPUs (AMD EPYC), summing to 31 s.", "Together these used 16 vCPU-minutes."]}}